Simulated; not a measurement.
{"formula": "LiTa3O8", "space_group": "Pmma", "property": "refractive index and optical absorption", "method": {"name": "r²SCAN by independent particles, moved to HSE06's gap, without excitons, local fields, phonons or spin–orbit coupling", "program": "dft", "known_error": "In our tests on 54 crystals with direct gaps over 1.2 eV, it missed the refractive index measured below the gap by 3% on average, while Abbe numbers were about a quarter too high, and absorption near the edge was often only half the measured."}, "notes": ["The onsets share the error of HSE06's gap. In our tests on 25 oxides of early transition metals to which it gave 2 to 4 eV, HSE06 missed the measured gap, mostly an edge of absorption, by 0.4 eV on average, and was usually too wide.", "The remaining notes are on the crystal's structure and ground state.", "The gap in r²SCAN is typically 20 to 30% too narrow, by our tests."], "caution": "The crystal's structure or ground state is in some doubt; see the notes after the results.", "values": {"refractive_index_at_long_wavelengths": 2.11, "electronic_permittivity": 4.46, "refractive_index_at_589_nm": 2.17, "refractive_index_at_589_nm_by_polarisation": {"along a": 2.1, "along b": 2.3, "along c": 2.12}, "birefringence_at_long_wavelengths": 0.164, "birefringence_at_589_nm": 0.194, "abbe_number": 25, "onset_of_direct_absorption_at_1_per_μm_eV": 4.57, "onset_above_band_gap_eV": 0.67, "onset_of_direct_absorption_at_10_per_μm_eV": 4.82, "direct_absorption_at_589_nm_per_μm": 0, "efficiency_of_an_ideal_solar_cell_0.5_μm_thick_by_direct_absorption_percent": 0.0}, "structure": {"cell": {"a": 16.938, "b": 3.885, "c": 8.965}, "sites": [["Li", "4i", 0.1359, 0, 0.154], ["Ta", "2f", 0.25, 0.5, 0.0427], ["Ta", "2f", 0.25, 0.5, 0.6792], ["Ta", "4j", 0.0588, 0.5, 0.813], ["Ta", "4j", 0.1308, 0.5, 0.3972], ["O", "2b", 0, 0.5, 0], ["O", "2e", 0.25, 0, 0.0612], ["O", "2e", 0.25, 0, 0.6817], ["O", "2f", 0.25, 0.5, 0.4486], ["O", "4i", 0.0649, 0, 0.8272], ["O", "4i", 0.1343, 0, 0.3731], ["O", "4j", 0.0227, 0.5, 0.3328], ["O", "4j", 0.1304, 0.5, 0.6128], ["O", "4j", 0.1605, 0.5, 0.1758], ["O", "4j", 0.1768, 0.5, 0.8676]], "relaxed_in": "r²SCAN", "starting_structure": "a calculated one from the Materials Project"}, "ground_state": {"method": "r²SCAN", "program": "dft", "energy_above_hull_meV_per_atom": 33, "magnetic_order": "none"}, "notes_on_the_results": {"notes": ["Every transition is moved up by 0.95 eV, which makes the least direct gap 4.46 eV, as in HSE06. The band gap in HSE06 is 3.90 eV, and without phonons nothing is absorbed between the two.", "The transition across r²SCAN's least direct gap, at Γ, is weak: its Kane energy 2|p|²/m is 0.42 eV, as a mean over polarisations (0.00 along a, 1.3 along b and 0.00 along c). The first transition at that point whose mean Kane energy is 1 eV or more lies 0.34 eV higher.", "Some polarisation reaches 1 per μm at 4.50 eV, and at 4.75 eV all of them do, a spread of 0.25 eV. By axis, it is first reached at 4.73 eV along a, 4.50 eV along b and 4.75 eV along c.", "Up to 11 eV, the mean ε₂, smoothed by 0.1 eV, has a peak of 7.1 at 6.5 eV.", "The remaining notes are on the crystal's structure and ground state.", "The crystal's relaxation moved far from the starting structure.", "The crystal lies 33 meV per atom above another structure of this formula, one from the Materials Project in space group C2/c."]}, "run_times": {"this_property": ["HSE06 single point with band energies (48 atoms, 24 k-points, bands at 4 k-points): 57 s on 32 vCPUs (Intel Xeon).", "r²SCAN single point with independent-particle optics (48 atoms, 36 k-points, 18-point k-mesh for the optics, 372 bands, k·p interpolation between the k-points): 1.9 min on 16 vCPUs (Intel Xeon).", "r²SCAN single point with independent-particle optics (48 atoms, 36 k-points, 1 k-point for the optics, 138 empty bands): 51 s on 16 vCPUs (Intel Xeon).", "Together these used 75 vCPU-minutes."]}}